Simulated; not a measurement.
{"formula": "BaSe2O5", "space_group": "C2/c", "property": "refractive index and optical absorption", "method": {"name": "r²SCAN+rVV10 by independent particles, moved to HSE06's gap, without excitons, local fields, phonons or spin–orbit coupling", "program": "dft", "known_error": "In our tests on 54 crystals with direct gaps over 1.2 eV, it missed the refractive index measured below the gap by 3% on average, while Abbe numbers were about a quarter too high, and absorption near the edge was often only half the measured."}, "notes": ["Local fields would lower the index and the absorption most for light polarised perpendicular to its layers. In our tests on four layered semiconductors, that index less the one within the layers was 0.2 to 0.6 too high, so a large birefringence may be half the real one, and a small one many times too small or of the wrong sign.", "Coordinates of k are in the reciprocal axes of the conventional cell.", "The remaining notes are on the crystal's structure and ground state.", "The gap in r²SCAN+rVV10 is typically 20 to 30% too narrow, by our tests."], "caution": "The crystal's structure or ground state is in some doubt; see the notes after the results.", "structure": {"cell": {"a": 15.068, "b": 4.818, "c": 9.208, "beta": 129.17}, "sites": [["Ba", "4a", 0, 0, 0], ["Se", "8f", 0.1468, 0.4893, 0.3687], ["O", "4e", 0, 0.635, 0.25], ["O", "8f", 0.1279, 0.1516, 0.386], ["O", "8f", 0.1386, 0.5026, 0.1802]], "relaxed_in": "r²SCAN+rVV10", "starting_structure": "a calculated one from the Open Quantum Materials Database"}, "values": {"refractive_index_at_long_wavelengths": 1.93, "electronic_permittivity": 3.72, "refractive_index_at_589_nm": 1.98, "refractive_index_at_589_nm_by_polarisation": {"at 27° from c": 1.91, "along b": 1.93, "at 12° from a": 2.09}, "birefringence_at_long_wavelengths": 0.144, "birefringence_at_589_nm": 0.178, "abbe_number": 25, "onset_of_direct_absorption_at_1_per_μm_eV": 4.47, "onset_above_band_gap_eV": 0.14, "onset_of_direct_absorption_at_10_per_μm_eV": 4.49, "direct_absorption_at_589_nm_per_μm": 0, "efficiency_of_an_ideal_solar_cell_0.5_μm_thick_by_direct_absorption_percent": 0.0}, "ground_state": {"method": "r²SCAN+rVV10", "program": "dft", "energy_above_hull_meV_per_atom": 50, "magnetic_order": "none"}, "notes_on_the_results": {"notes": ["Every transition is moved up by 0.92 eV, which makes the least direct gap 4.47 eV, as in HSE06. The band gap in HSE06 is 4.33 eV, and without phonons nothing is absorbed between the two.", "The transition across r²SCAN+rVV10's least direct gap, at a point near k = (0, 0.36, 0), is allowed: its Kane energy 2|p|²/m is 1.75 eV, as a mean over polarisations.", "Some polarisation reaches 1 per μm at 4.47 eV, and at 4.94 eV all of them do, a spread of 0.47 eV. The first polarisation lies nearly perpendicular to the bc plane and the last at 9° from c, 85° apart.", "Up to 11 eV, the mean ε₂, smoothed by 0.1 eV, has peaks of 2.5 at 4.6 eV, 2.7 at 5.3 eV and 2.9 at 6.4 eV.", "The onsets share the error of HSE06's gap. In our tests on crystals other than halides to which it gave 4 to 6 eV, HSE06 missed 14 measured band gaps by 0.4 eV on average, nearly always too narrow, and 28 edges of absorption by as much, either way.", "The remaining notes are on the crystal's structure and ground state.", "The crystal lies 50 meV per atom above another structure of this formula, one from the Materials Project in space group P2_1/c."]}, "run_times": {"this_property": ["HSE06 single point with band energies (16 atoms, 24 k-points, bands at 9 k-points): 21 s on 16 vCPUs (AMD EPYC).", "r²SCAN+rVV10 single point with independent-particle optics (16 atoms, 72 k-points, 36-point k-mesh for the optics, 136 bands, k·p interpolation between the k-points): 57 s on 4 vCPUs (AMD EPYC).", "r²SCAN+rVV10 single point with independent-particle optics (16 atoms, 72 k-points, 1 k-point for the optics, 40 empty bands): 39 s on 4 vCPUs (AMD EPYC).", "Together these used 12 vCPU-minutes."]}}